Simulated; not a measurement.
{"formula": "CoPd", "space_group": "Cmcm", "property": "phonon-limited electrical resistivity", "method": {"name": "Harmonic phonons and their coupling to each spin's electrons by linear response in PBEsol, without spin–orbit coupling, and then the Boltzmann equation with the spins held in the ground state's order, whose result our own script scales to the converged plasma energies", "program": "dft", "known_error": "It leaves out magnons and disorder of the spins, and in our tests it gave 0.24 to 0.79 times the measured resistivities of seven magnets that are ordered at 300 K, and Fe's current a polarisation of 21%, against 77% measured in a film (arXiv:2412.20531)."}, "notes": ["Its metals are perfectly ordered here, and a real alloy of them may not be. The resistivity is the ordered model's. Scattering by disorder is left out, and can far outweigh the phonons', so the disordered alloy's may be many times higher.", "The mesh of phonons stands for a supercell 12 Å wide.", "The resistivity that is given without an axis is the inverse of the conductivity's mean over directions, any mean free path is a mean too, and each plasma energy a root mean square.", "The current is shared between the spins by Ziman's formula, as if only phonons scattered, and no collision flipped a spin.", "Magnons and disorder of the spins are left out. They add to the resistivity and mix the two spins' currents, the more so the nearer the ordering temperature is, which isn't calculated here.", "A magnet's phonons are interpolated plainly, with no correction from the mesh for the Fermi surface, which can put λ a fifth or more off.", "These numbers are for spins that are held in order, which can itself make directions differ. If the real crystal orders only below 300 K, or not at all, then at 300 K its current isn't polarised, and any disordered moments may scatter more than the phonons do.", "It's in PBEsol since the DFT code's linear response in r²SCAN doesn't take magnets.", "The remaining notes are on the crystal's structure and ground state.", "r²SCAN puts the magnetic metals Cr, Fe and Co too low in energy beside many of their compounds, so one that has been made can seem unstable, most of all where that element is among its competing phases.", "r²SCAN can give a metal moments that are too large, or that the real one lacks, and can choose the wrong order."], "caution": "Some of these results are doubtful; see the notes after them.", "structure": {"cell": {"a": 2.652, "b": 9.784, "c": 4.045}, "sites": [["Co", "4c", 0, 0.0635, 0.25], ["Pd", "4c", 0, 0.3282, 0.25]], "relaxed_in": "r²SCAN", "starting_structure": "a calculated one from the Alexandria database"}, "values": {"resistivity_300K_microohm_cm": 3.6, "resistivity_by_axis_300K_microohm_cm": {"a": 3.4, "b": 3.9, "c": 3.6}, "current_weighted_mean_free_path_300K_nm": 51, "currents_spin_polarisation_towards_the_majority_percent": 94, "largest_size_of_that_polarisation_along_any_direction_percent": 95, "carriers_by_spin": {"majority": {"plasma_energy_eV": 4.9, "states_at_fermi_level_per_eV_per_atom": 0.13, "electron_phonon_coupling_lambda": 0.084, "transport_electron_phonon_coupling": 0.082}, "minority": {"plasma_energy_eV": 2.8, "states_at_fermi_level_per_eV_per_atom": 1.1, "electron_phonon_coupling_lambda": 0.73, "transport_electron_phonon_coupling": 0.81}}}, "ground_state": {"method": "r²SCAN", "program": "dft", "energy_above_hull_meV_per_atom": 50, "magnetic_order": "ferromagnetic"}, "notes_on_the_results": {"notes": ["The values aren't for the structure given, but for the one to which it relaxes again in PBEsol, where its volume is 2.8% smaller. The moments within its atoms' spheres are 10% below the ground state's, and its net moment is 2.23 μB per formula unit, against the ground state's 2.39.", "Any mean free path isn't scaled to the converged plasma energies, and its convergence wasn't checked. With an eighth of the points on the mesh for the Fermi surface, the resistivity differs by up to 1%. For any spin that carries much of the current, the full mesh's density of states is within 3% of the converged one. The phonons' own mesh wasn't refined. At q = (0, 0, 0.5), q = (0, 1, 0.5) and q = (0.5, 0.5, 0.5) in the reciprocal axes of the cell that is given, where a distortion would double the primitive cell, the phonons are merely interpolated, so an instability there could be missed."]}, "run_times": {"this_property": ["PBEsol single point (4 atoms, 162 k-points, spin-polarised): 3 s on 4 vCPUs (Intel Xeon 6975P-C).", "PBEsol relaxation (4 atoms, 756 k-points, spin-polarised, 6 steps): 12 s on 4 vCPUs (Intel Xeon 6975P-C).", "PBEsol relaxation (4 atoms, 4,160 k-points, spin-polarised, 8 steps): 22 s on 16 vCPUs (AMD EPYC).", "PBEsol DFPT electron–phonon coupling with its ground state and Boltzmann resistivity (4 atoms, 972 k-points, 36-point q-mesh, 18,432-point fine k- and q-mesh, spin-polarised): 49 min on 60 vCPUs (Intel Xeon).", "Together these used 49 vCPU-hours."]}}